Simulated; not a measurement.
{"formula": "Mg6Rh5Ag", "space_group": "Cmmm", "property": "relaxed structure and formation energy", "method": {"name": "r²SCAN", "program": "dft", "known_error": "On alloys and other crystals with few anions or none in our tests, it missed measured formation enthalpies by 0.05 eV per atom and volumes by 1.5% on average. Its competing phases and elements may have used any of our builds. Put on one zero, their energies agreed within 0.13 meV per atom in nine of ten, but about one magnetic run in fifty ended in another state."}, "notes": ["A learned potential took the relaxation's first steps, and DFT finished it. No distortion of lower symmetry was looked for, except any that an order of spins or orbitals brings, so the crystal may be unstable against one.", "The hull is built from a list of measured and predicted phases of these elements, in the same method. Most of those were relaxed by a learned potential and then loosely by DFT, which in a few left the potential's cell as it was.", "In our tests the cohesive energies of 22 transition metals missed by 0.4 eV per atom on average, and a compound carries its elements' errors in proportion.", "The states at the Fermi level are averaged over about 0.1 eV.", "A label such as Mg1 counts that element's sites, in the structure's order.", "The formation energy is relative to hcp Mg, fcc Rh and fcc Ag.", "Our list of phases has no other structure of this formula, so none was compared."], "structure": {"cell": {"a": 4.393, "b": 13.183, "c": 6.273}, "sites": [["Mg", "4k", 0, 0, 0.2388], ["Mg", "8n", 0, 0.3287, 0.2447], ["Rh", "2b", 0.5, 0, 0], ["Rh", "4i", 0, 0.1649, 0], ["Rh", "4j", 0, 0.1632, 0.5], ["Ag", "2c", 0.5, 0, 0.5]], "relaxed_in": "r²SCAN", "before_relaxation": {"source": "a calculated one from the Alexandria database", "space_group": "Cmmm", "cell": {"a": 4.426, "b": 13.29, "c": 6.357}, "sites": [["Mg", "4k", 0, 0, 0.2389], ["Mg", "8n", 0, 0.3284, 0.2444], ["Rh", "2b", 0.5, 0, 0], ["Rh", "4i", 0, 0.1646, 0], ["Rh", "4j", 0, 0.1628, 0.5], ["Ag", "2c", 0.5, 0, 0.5]]}}, "values": {"formation_energy_eV_per_atom": -0.457, "energy_above_hull_meV_per_atom": 0, "cohesive_energy_eV_per_atom": 3.82, "band_gap_eV": 0.0, "states_at_fermi_level_per_eV_per_atom": 0.39, "unenhanced_sommerfeld_coefficient_mJ_per_K2_per_mol_of_atoms": 0.92, "density_g_per_cm3": 7.02, "volume_Å3_per_atom": 15.14, "magnetic_order": "none", "dimensions_of_bonding": 3, "is_polar": false, "nearest_neighbours_Å": {"Mg–Rh": 2.64, "Mg–Ag": 2.74}, "neighbours": {"Mg1": "6 Rh (2 at 2.64, 2 at 2.66 and 2 at 2.70 Å), 2 Ag at 2.74 Å and 5 Mg (1 at 3.00 and 4 at 3.15 Å)", "Mg2": "7 Rh at 2.65 to 2.73 Å, 1 Ag at 2.77 Å and 6 Mg at 3.02 to 3.20 Å", "Rh1": "8 Mg (4 at 2.66 and 4 at 2.73 Å), 4 Rh at 3.09 Å and 2 Ag at 3.14 Å", "Rh2": "8 Mg (2 at 2.64, 2 at 2.65 and 4 at 2.68 Å) and 6 Rh (2 at 3.09 and 4 at 3.14 Å)", "Rh3": "8 Mg (2 at 2.70, 2 at 2.71 and 4 at 2.72 Å), 2 Ag at 3.07 Å and 4 Rh (2 at 3.14 and 2 at 3.17 Å)", "Ag": "8 Mg (4 at 2.74 and 4 at 2.77 Å) and 6 Rh (4 at 3.07 and 2 at 3.14 Å)"}, "lowest_mixture_of_other_formulas": [{"formula": "Mg4Rh3Ag", "space_group": "I4/mmm", "share_of_atoms": 0.667, "formation_energy_eV_per_atom": -0.449, "structure_is_by_analogy": true}, {"formula": "MgRh", "space_group": "Pm-3m", "share_of_atoms": 0.333, "formation_energy_eV_per_atom": -0.467, "structure_is_from": "the Materials Project"}], "energy_above_that_mixture_meV_per_atom": -2}, "notes_on_the_results": {"notes": ["The relaxed crystal is itself among the listed phases, one from Alexandria.", "No lower state came from starting with parallel spins."]}, "run_times": {"relaxation_and_ground_state": ["The learned potential PET-MAD, first guess at the structure, which DFT may not use (12 atoms): 14 s on 4 vCPUs (AMD EPYC).", "r²SCAN single point, 5 runs (12 atoms): from 13 s (200 k-points, light settings) to 27 s (480 k-points) on 4 vCPUs (AMD EPYC), summing to 95 s.", "r²SCAN relaxation, 2 runs (12 atoms): 11 s (192 k-points, 5 steps) and 22 s (480 k-points, 4 steps) on 16 vCPUs (AMD EPYC).", "r²SCAN single point with band energies (12 atoms, 270 k-points, bands at 214 k-points): 14 s on 16 vCPUs (AMD EPYC).", "Together these used 20 vCPU-minutes."]}}